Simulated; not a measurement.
{"formula": "SrZrO3", "space_group": "Pm-3m", "property": "Seebeck coefficient against doping and temperature", "of": {"carriers": "electrons"}, "method": {"name": "Boltzmann equation at a constant relaxation time, on r²SCAN's bands with spin–orbit coupling", "program": "The DFT code and BoltzTraP2 26.3.1"}, "notes": ["BoltzTraP2 interpolated the bands from 149 k-points that symmetry leaves distinct, and misses further points near the edges by about 1 meV.", "Each mass is that of one parabolic band with as many electrons and the same conductivity or Seebeck coefficient.", "While one sign of carrier conducts, the coefficient depends on how the relaxation time changes with energy, and not on its length. The second set of values has scattering in proportion to the density of states, which in doped crystals missed measurements by more, nearly always falling short, and sometimes had the wrong sign.", "Doping only moves the Fermi level in the static crystal's bands, which is crude at 10²¹ per cm³. Phonon drag and polarons are left out, and whether the crystal can be so doped or so heated isn't calculated.", "The remaining notes are on the crystal's structure and ground state.", "The gap in r²SCAN is typically 20 to 30% too narrow, by our tests."], "caution": "Some of these results are doubtful; see the notes after them.", "structure": {"cell": {"a": 4.147}, "sites": [["Sr", "1a", 0, 0, 0], ["Zr", "1b", 0.5, 0.5, 0.5], ["O", "3c", 0, 0.5, 0.5]], "relaxed_in": "r²SCAN", "starting_structure": "a calculated one from the Materials Project"}, "values": {"net_doping_per_cm3": [1e+18, 1e+19, 1e+20, 1e+21], "seebeck_coefficient_microvolt_per_K": {"300 K": [-520, -325, -154, -48], "600 K": [-629, -432, -242, -93], "900 K": [-690, -492, -298, -130]}, "seebeck_coefficient_with_scattering_by_density_of_states_microvolt_per_K": {"300 K": [-445, -254, -99, -25], "600 K": [-556, -360, -178, -53], "900 K": [-620, -422, -232, -81]}, "conductivity_over_relaxation_time_1e18_per_ohm_m_s": {"300 K": [0.047, 0.47, 4.6, 45], "600 K": [0.046, 0.46, 4.6, 45], "900 K": [0.046, 0.46, 4.6, 44]}, "fermi_level_above_the_conduction_band_bottom_eV": {"300 K": [-0.08, -0.02, 0.06, 0.25], "600 K": [-0.23, -0.11, 0.02, 0.24], "900 K": [-0.41, -0.23, -0.04, 0.22]}, "conductivity_mass_in_electron_masses": {"300 K": [0.6, 0.6, 0.61, 0.62], "600 K": [0.61, 0.61, 0.61, 0.63], "900 K": [0.62, 0.62, 0.62, 0.64]}, "seebeck_mass_in_electron_masses": {"300 K": [1.2, 1.2, 1.4, 1.6], "600 K": [1.4, 1.4, 1.5, 1.6], "900 K": [1.5, 1.5, 1.6, 1.7]}, "highest_power_factor_over_relaxation_time_1e10_W_per_m_K2_s": {"300 K": 12, "600 K": 39, "900 K": 75}, "doping_at_that_power_factor_per_cm3": {"300 K": 3e+20, "600 K": 7e+20, "900 K": 1e+21}, "seebeck_coefficient_at_that_power_factor_microvolt_per_K": {"300 K": -99, "600 K": -110, "900 K": -130}, "with_a_coefficient_of_at_least_100_microvolt_per_K": {"highest_power_factor_over_relaxation_time_1e10_W_per_m_K2_s": {"300 K": 12}, "doping_at_that_power_factor_per_cm3": {"300 K": 3e+20}, "seebeck_coefficient_at_that_power_factor_microvolt_per_K": {"300 K": -101}}, "gap_of_these_bands_eV": 3.87}, "ground_state": {"method": "r²SCAN", "program": "dft", "energy_above_hull_meV_per_atom": 51, "magnetic_order": "none"}, "notes_on_the_results": {"notes": ["The bands have a gap of 3.87 eV, against a gap of 3.90 eV without spin–orbit coupling.", "Within 0.3 eV of their bottom, the conduction bands have minima at Γ (one valley, shared by 2 bands) and at Γ (one valley, 0.07 eV higher).", "The highest power factor is sought among the dopings of 10¹⁷ to 10²¹ per cm³ that give the coefficient the carriers' own sign, and leave the Fermi level within 0.5 eV of the gap. At 900 K it is still rising at one of those limits. At 300 K its coefficient is under 100 μV/K in size, so the carriers' own conduction of heat would leave a poor thermoelectric.", "The remaining notes are on the crystal's structure and ground state.", "The crystal lies 51 meV per atom above another structure of this formula, a measured one (COD 1528398) in space group Pnma."], "on_the_method": {"known_error": "In our only tests with gaps over 1 eV in r²SCAN, on three oxides and TiCoSb, whose gaps reach 2.2 eV, it fell short of all 14 measured coefficients, typically by a third."}}, "run_times": {"this_property": ["r²SCAN+SOC single point with band energies, 2 runs (5 atoms, 128 k-points): 8 s (bands at 18 k-points) and 12 s (bands at 35 k-points) on 4 vCPUs (AMD EPYC).", "r²SCAN+SOC single point with band energies (5 atoms, 128 k-points, bands at 136 k-points): 8 s on 16 vCPUs (AMD EPYC).", "BoltzTraP2, band interpolation and Boltzmann transport (5 atoms, 9 bands, 149 irreducible k-points): 10 s on 4 vCPUs (Intel Xeon).", "BoltzTraP2, band interpolation and search for valleys (5 atoms, 9 bands, 149 irreducible k-points): 4 s on 4 vCPUs (Intel Xeon).", "Together these used 4.4 vCPU-minutes."]}}